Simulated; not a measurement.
{"formula": "PtSn5Se4", "space_group": "I4/mmm", "property": "Bader charges", "method": {"name": "r²SCAN+rVV10, with Bader's analysis of the density", "program": "our DFT code", "known_error": "In our tests on over 100 crystals, our DFT code's and VASP's mean charges of an element differed by 0.01 e in the median, and by about 0.3 e at most, in perchlorates, where our DFT code's match a calculation with all the electrons."}, "notes": ["Sites are numbered by element in the order of the structure's list, and are given only where an element's atoms differ by 0.05 e or more.", "A Bader charge is not an oxidation state: in a salt it's usually smaller, and in an alloy it also counts how the atoms share the space.", "Our own script averages the atoms' charges, and gives any maximum of the density on a bond between two like atoms of a non-metal or metalloid to those atoms.", "Electrons between the atoms, as in an electride, count as an atom's unless the density has a maximum there.", "The values leave out spin–orbit coupling."], "structure": {"cell": {"a": 4.101, "c": 29.501}, "sites": [["Pt", "2a", 0, 0, 0], ["Sn", "2b", 0, 0, 0.5], ["Sn", "4e", 0, 0, 0.0904], ["Sn", "4e", 0, 0, 0.2995], ["Se", "4e", 0, 0, 0.1981], ["Se", "4e", 0, 0, 0.3975]], "relaxed_in": "r²SCAN+rVV10", "starting_structure": "a calculated one from the Alexandria database"}, "values": {"mean_charges_e": {"Pt": -1.02, "Sn": 0.91, "Se": -0.89}, "charges_of_unlike_sites_e": {"Sn1": 0.82, "Sn2": 0.93, "Sn3": 0.94}, "mean_basin_volumes_Å3": {"Pt": 27.0, "Sn": 21.7, "Se": 28.1}}, "ground_state": {"method": "r²SCAN+rVV10", "program": "our DFT code", "energy_above_hull_meV_per_atom": 107, "magnetic_order": "none"}, "run_times": {"this_property": ["Our DFT code, r²SCAN+rVV10 single point with Bader charges (10 atoms, 400 k-points): 48 s on 4 vCPUs (Intel Xeon)."]}}